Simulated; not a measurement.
{"formula": "Zn2Ga3Al", "space_group": "Cmmm", "property": "plasma frequency and Fermi velocity", "method": {"name": "r²SCAN", "program": "The DFT code and BoltzTraP2 26.3.1", "known_error": "In our tests on 28 metals, its plasma frequencies missed the measured ones by 13% in the median and were mostly too high, most of all in the magnets Fe and FeSn, at 1.7 and 2.6 times the measured."}, "notes": ["BoltzTraP2 interpolated the bands from 6130 irreducible k-points. The sums over the Fermi surface are at 300 K, without spin–orbit coupling. The plasma frequency is Drude's, unscreened. All electrons are taken to have one mean free path λ, which isn't calculated. Correlations that make electrons heavier are left out."], "structure": {"cell": {"a": 5.133, "b": 7.715, "c": 5.118}, "sites": [["Zn", "4i", 0, 0.3355, 0], ["Ga", "2c", 0.5, 0, 0.5], ["Ga", "4j", 0, 0.167, 0.5], ["Al", "2a", 0, 0, 0]], "relaxed_in": "r²SCAN", "starting_structure": "a calculated one from the Alexandria database"}, "values": {"plasma_frequency_eV": 11.14, "rms_fermi_velocity_1e5_m_per_s": 14.6, "resistivity_times_mean_free_path_1e-16_ohm_m2": 6.1, "lowest_plasma_frequency_eV": 11.06, "highest_plasma_frequency_eV": 11.21, "resistivity_times_mean_free_path_along_best_axis_1e-16_ohm_m2": 5.92, "resistivity_times_mean_free_path_along_worst_axis_1e-16_ohm_m2": 6.25}, "ground_state": {"method": "r²SCAN", "program": "dft", "energy_above_hull_meV_per_atom": 142, "magnetic_order": "none"}, "notes_on_the_results": {"notes": ["The plasma frequency is 11.21 eV along a, 11.15 along b and 11.06 along c, with a root mean square of 11.14. On their own k-mesh, these sums have 0.38 states per eV and atom at the Fermi level.", "The resistivity times λ is 5.92 × 10⁻¹⁶ Ω m² along b, 6.15 along c and 6.25 along a, with a harmonic mean of 6.10."]}, "run_times": {"this_property": ["r²SCAN single point with band energies, 2 runs (6 atoms, 432 k-points): 10 s (bands at 138 k-points) and 11 s (bands at 310 k-points) on 4 vCPUs (AMD EPYC).", "r²SCAN single point with band energies, 8 runs (6 atoms, 432 k-points): from 6 s (bands at 320 k-points) to 19 s (bands at 3,065 k-points) on 16 vCPUs, summing to 95 s.", "BoltzTraP2, band interpolation and Boltzmann transport, 4 runs (6 atoms): from 12 s (5 bands, 138 irreducible k-points) to 35 s (6 bands, 2,276 irreducible k-points) on 4 vCPUs (AMD EPYC), summing to 73 s.", "BoltzTraP2, band interpolation and Boltzmann transport (6 atoms, 6 bands, 6,130 irreducible k-points): 2.0 min on 32 vCPUs (Intel Xeon).", "Together these used 95 vCPU-minutes."]}}